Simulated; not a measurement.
{"formula": "PbVO2(SeO3)F", "space_group": "Pbca", "property": "an insulator's quasiparticle gap, with spin–orbit coupling", "method": {"name": "G₀W₀ with spin–orbit coupling, starting from the crystal as relaxed in r²SCAN", "program": "dft", "run_in": "G₀W₀ with spin–orbit coupling", "as_run": ["G₀W₀ from r²SCAN, by the DFT code, on the structure that r²SCAN relaxed in the DFT code, with the screening's full dependence on frequency and without phonons. Each band edge is then moved as spin–orbit coupling moves it in r²SCAN."], "by_quantity": ["band gap, least direct gap: G₀W₀ from r²SCAN, plus r²SCAN's shift by spin–orbit coupling"], "in_general": "One step of many-body perturbation theory corrects the band edges, usually r²SCAN's. With elements beyond Ni, each then moves as spin–orbit coupling moves it in r²SCAN. Excitons and phonons are left out. On 23 heavy-atom crystals it missed measured gaps by 0.2 eV on average and 0.9 at worst, mostly too wide. Beyond those, CsF's was 0.8 too narrow. Those tests extrapolated the basis, where this calculation takes the DFT code's correction for it, and their errors needn't hold where compact d or f levels form a band edge. The DFT code calculates the quasiparticle levels, and r²SCAN's with and without the coupling. Our own scripts extrapolate the first in k-points, apply the DFT code's correction for the incomplete basis, interpolate them onto the crystal's denser bands, and add the coupling's effect.", "caveats": ["No parameter was fitted to measurement, but r²SCAN is G₀W₀'s usual start here because it came nearest to measured gaps in tests, which may have included this crystal."]}, "notes": ["G₀W₀ from r²SCAN, by the DFT code, on the structure that r²SCAN relaxed in the DFT code, with the screening's full dependence on frequency and without phonons. Each band edge is then moved as spin–orbit coupling moves it in r²SCAN."], "caution": "Some of these results are doubtful; see the notes after them.", "values": {"band_gap_by_G₀W₀_plus_r²SCAN's_shift_by_spin–orbit_coupling_in_eV": 4.65, "least_direct_gap_by_G₀W₀_plus_r²SCAN's_shift_by_spin–orbit_coupling_in_eV": 4.65, "excess_of_the_least_direct_gap_over_the_band_gap_by_G₀W₀_plus_r²SCAN's_shift_by_spin–orbit_coupling_in_eV": 0}, "structure": {"cell": {"a": 8.159, "b": 12.974, "c": 9.848}, "sites": [["Pb", "8c", 0.1463, 0.1744, 0.2387], ["V", "8c", 0.0821, 0.5969, 0.9492], ["Se", "8c", 0.1733, 0.5884, 0.5517], ["O", "8c", 0.0463, 0.016, 0.3732], ["O", "8c", 0.1323, 0.6074, 0.3873], ["O", "8c", 0.139, 0.1515, 0.5669], ["O", "8c", 0.1766, 0.6676, 0.8386], ["O", "8c", 0.2313, 0.0409, 0.055], ["F", "8c", 0.0974, 0.7011, 0.0999]], "relaxed_in": "r²SCAN", "starting_structure": "a measured one from the Crystallography Open Database"}, "notes_on_the_results": {"notes": ["Band gap in G₀W₀, with spin–orbit coupling: 4.65 eV, direct, at Γ. Other k-points, in another valley or along a flat band, lie so near an edge in energy that whether the gap is direct is too close to tell. Taken at face value, the conduction band is 0.02 eV higher at the zone-boundary point k = (0, 0, 0.5) than at Γ. Here k is in the reciprocal axes of the conventional cell. Without the coupling the band gap is 4.69 eV. The steps and the error that follow are of that gap.", "In r²SCAN, G₀W₀'s two edge states lie 3.02 eV apart. With bare exact exchange in place of r²SCAN's exchange and correlation they would lie 13.9 eV apart, so screening takes back 9.2 eV. The quasiparticles' weights Z are 0.77 at the top and 0.73 at the bottom.", "Convergence: 8 k-points, with the screening and the empty bands cut off at 100 eV, give an unconverged 4.95 eV between the final edge states. Extrapolating the mesh, from 4 and 8 points, changes that by −0.01 eV. The DFT code's own correction for the incomplete basis, taken from two further runs on that finer mesh, one without it and one with it and with the program's own choice of bands and screening cutoff, changes those states' separation by −0.25 eV. The numerical error is about ±0.25 eV, mostly from the basis. That error's share from the basis isn't measured for this crystal, but is taken as 40% of the correction, and at least 0.25 eV.", "The compact d levels of V converge very slowly with the basis in GW, so where they form a band edge, the gap rests on the DFT code's correction for that basis, and may be off by a few tenths of an eV. But its accuracy isn't established for V, where the error may be larger."], "on_the_method": {"caveats": ["The compact d levels of V converge very slowly with the basis in GW, so where they form a band edge, the gap rests on the DFT code's correction for that basis, and may be off by a few tenths of an eV. But its accuracy isn't established for V, where the error may be larger.", "The numerical error is about ±0.25 eV, mostly from the basis. That error's share from the basis isn't measured for this crystal, but is taken as 40% of the correction, and at least 0.25 eV."], "uncertainty_of_the_calculation": {"band gap": "0.25 eV"}}}, "run_times": {"this_calculation": ["G₀W₀@r²SCAN quasiparticle energies with their ground state, 2 runs (72 atoms, 2,687 bands, 100 eV screening cutoff): 2.4 min (4 k-points) and 3.6 min (8 k-points) on 60 vCPUs.", "G₀W₀@r²SCAN quasiparticle energies without the basis correction, with their ground state (72 atoms, 8 k-points, 2,687 bands, 100 eV screening cutoff): 5.0 min on 60 vCPUs (Intel Xeon).", "G₀W₀@r²SCAN quasiparticle energies with the basis correction, with their ground state (72 atoms, 8 k-points, 1,704 bands, 100 eV screening cutoff): 7.4 min on 60 vCPUs (Intel Xeon).", "r²SCAN single point with band energies, 2 runs (72 atoms, 12 k-points, bands at 1 k-point): 23 s each on 16 vCPUs (Intel Xeon).", "r²SCAN+SOC single point with band energies (72 atoms, 12 k-points, with a search for the band edges over many further k-points): 1.9 min on 16 vCPUs (Intel Xeon).", "Together these used 19 vCPU-hours."]}}